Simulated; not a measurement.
{"formula": "Sr2Co3", "space_group": "P-3m1", "property": "magnetic ground state among collinear orders", "method": {"name": "r²SCAN+rVV10", "program": "dft", "known_error": "On metals of V to Ni other than oxides and halides in our tests, it told rightly whether a magnet has a net moment or is an antiferromagnet in 82 of 96, made strong magnets' net moments 14% too large on average, and gave moments to 13 of 22 that have no magnetic order. Its competing phases and elements may have used any of our builds. Put on one zero, their energies agreed within 0.13 meV per atom in nine of ten, but about one magnetic run in fifty ended in another state."}, "notes": ["The moments are spins alone, and a site's is that within a sphere whose radius is about 0.4 of its atom's shortest bond.", "A label such as Co1 counts that element's sites, in the structure's order.", "r²SCAN puts the magnetic metals Cr, Fe and Co too low in energy beside many of their compounds, so one that has been made can seem unstable, most of all where that element is among its competing phases.", "Plain r²SCAN's moments in the antiferromagnetic metals that we tested were about right where the measured ones are large, but 1 to 2 μB too high where those are about 2 μB or less. Plain r²SCAN also gives moments, small or large, to many metals that have no magnetic order."], "caution": "Some of these results are doubtful; see the notes after them.", "structure": {"cell": {"a": 4.055, "c": 8.934}, "sites": [["Sr", "2d", "1/3", "2/3", 0.2858], ["Co", "1a", 0, 0, 0], ["Co", "2d", "1/3", "2/3", 0.9642]], "relaxed_in": "r²SCAN+rVV10", "starting_structure": "a calculated one from the Open Quantum Materials Database"}, "values": {"magnetic_order": "antiferromagnetic", "kind_of_order_is_decided_in_this_method": false, "net_moment_μB_per_formula_unit": 0.0, "site_moments_μB": {"Sr": [0.05, -0.05], "Co1": [1.81, -1.81], "Co2": [1.75, -1.75]}, "list_of_orders": [{"order": "the ground state's order (spins opposed in none of the Co1–Co2 pairs at 2.37 Å, none of the Co2–Co2 pairs at 2.43 Å and all at 8.66 Å)", "energy_meV_per_magnetic_atom": -2.4}, {"order": "parallel spins", "energy_meV_per_magnetic_atom": 0}, {"order": "spins opposed in 1/3 of the Co1–Co2 pairs at 2.37 Å, 1/3 of the Co2–Co2 pairs at 2.43 Å and 2/3 at 8.66 Å", "energy_meV_per_magnetic_atom": 198}, {"order": "spins opposed in all of the Co1–Co2 pairs at 2.37 Å, none of the Co2–Co2 pairs at 2.43 Å and all at 8.66 Å", "energy_meV_per_magnetic_atom": 317}]}, "ground_state": {"method": "r²SCAN+rVV10", "program": "dft", "energy_above_hull_meV_per_atom": 106}, "notes_on_the_results": {"notes": ["By their coarse meshes of k-points, the list's energies can be several meV off.", "The magnetic order is undecided, since the lowest states are too close to rank with confidence. One of them has a net moment of 4.2 μB per formula unit, and the values are for another. Spins are parallel out to 8.47 Å, and opposed in all of the Co2–Co2 pairs at 8.62 Å and in all of the Co1–Co2 pairs at 8.93 Å. The spins form alternating (001) layers, 8.9 Å apart.", "This is the lowest state found from 12 collinear starts. The list's distances and energies, per Co, are from rougher runs with fewer k-points, on the structure relaxed from parallel spins. With the two compared states relaxed and with the full k-points, this state lies 2.7 meV per Co below parallel spins. The list leaves out further states, from +234 up."]}}